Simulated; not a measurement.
{"formula": "BaAu2SnS4", "space_group": "C222_1", "property": "effective masses", "method": {"name": "r²SCAN+rVV10 without spin–orbit coupling or phonons, as the bare bands' conductivity masses, averaged over each edge's carriers at 300 K", "program": "The DFT code and BoltzTraP2 26.3.1", "known_error": "In our tests against HSE06 with spin–orbit coupling, r²SCAN's mean masses were 8% off for the electrons of 12 semiconductors and 13% off for the holes of nine, which were mostly too light."}, "notes": ["A carrier's mass is the harmonic mean over directions.", "The distance to the next band is the least at one k-point, among the states within 0.1 eV of the edge.", "Spin–orbit coupling on its heavy atoms can change the masses markedly.", "Coordinates of k are in the reciprocal axes of the conventional cell."], "caution": "The crystal's structure or ground state is in some doubt; see the notes after the results.", "structure": {"cell": {"a": 6.709, "b": 10.991, "c": 10.955}, "sites": [["Ba", "4b", 0, 0.2201, 0.25], ["Au", "8c", 0.003, 0.0932, 0.5971], ["Sn", "4a", 0.499, 0, 0], ["S", "8c", 0.2152, 0.3222, 0.0055], ["S", "8c", 0.2137, 0.4885, 0.3202]], "relaxed_in": "r²SCAN+rVV10", "starting_structure": "a calculated one from the Open Quantum Materials Database"}, "values": {"electron_mass_mₑ": 0.4, "electron_masses_by_direction_mₑ": {"along a": 0.32, "along c": 0.39, "along b": 0.53}, "electron_density_of_states_mass_mₑ": 0.39, "effective_density_of_conduction_states_at_300_K_per_cm3": 6.1e+18, "conduction_bottom_at": "Γ", "distance_to_the_next_conduction_band_eV": 0.64, "hole_mass_mₑ": 0.52, "hole_masses_by_direction_mₑ": {"along c": 0.35, "along b": 0.52, "along a": 0.99}, "hole_density_of_states_mass_mₑ": 0.54, "effective_density_of_valence_states_at_300_K_per_cm3": 1e+19, "valence_top_at": "zone-boundary point k = (0, 1, 0)", "distance_to_the_next_valence_band_eV": 0.71}, "ground_state": {"method": "r²SCAN+rVV10", "program": "dft", "energy_above_hull_meV_per_atom": 0, "magnetic_order": "none"}, "notes_on_the_results": {"notes": ["The remaining notes are on the crystal's structure and ground state.", "At its size, the gap in r²SCAN+rVV10 is typically 20 to 40% too narrow, by our tests, and can be under half the real one."]}, "run_times": {"this_property": ["r²SCAN+rVV10 single point with band energies, 6 runs (16 atoms, 75 k-points): from 16 s (bands at 32 k-points) to 56 s (bands at 118 k-points) on 16 vCPUs (AMD EPYC), summing to 4.1 min.", "BoltzTraP2, band interpolation and Boltzmann transport (16 atoms, 3 bands, 424 irreducible k-points): 13 s on 4 vCPUs (AMD EPYC).", "Together these used 67 vCPU-minutes."]}}